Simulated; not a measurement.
{"formula": "TlGdS2", "space_group": "P6_3/mmc", "property": "effective masses", "method": {"name": "r²SCAN+rVV10 without spin–orbit coupling or phonons, as the bare bands' conductivity masses, averaged over each edge's carriers at 300 K", "program": "The DFT code and BoltzTraP2 26.3.1", "known_error": "We have no test on magnets, whose masses depend strongly on the functional."}, "notes": ["A carrier's mass is the harmonic mean over directions.", "The distance to the next band is the least at one k-point, among the states within 0.1 eV of the edge.", "Spin–orbit coupling on its heavy atoms can change the masses markedly.", "The moments are held in their order, which a real crystal may have lost at 300 K. Another order, even of nearly the same energy, can halve or double a heavy mass.", "The remaining notes are on the crystal's structure and ground state.", "The gap in r²SCAN+rVV10 is typically 20 to 30% too narrow, by our tests.", "With spin–orbit coupling a gap in r²SCAN+rVV10 is usually too narrow, so it needn't be nearer the real one than the gap without.", "r²SCAN+rVV10 can choose the wrong magnetic order, or give one to a crystal that really has none."], "values": {"electron_mass_mₑ": 0.63, "electron_masses_by_direction_mₑ": {"in the ab plane": 0.58, "along c": 0.73}, "electron_density_of_states_mass_mₑ": 0.92, "effective_density_of_conduction_states_at_300_K_per_cm3": 2.2e+19, "distance_to_the_next_conduction_band_of_its_spin_eV": 0.19, "hole_mass_mₑ": 0.42, "hole_masses_by_direction_mₑ": {"in the ab plane": 0.65, "along c": 0.24}, "hole_density_of_states_mass_mₑ": 0.45, "effective_density_of_valence_states_at_300_K_per_cm3": 7.7e+18, "distance_to_the_next_valence_band_of_its_spin_eV": 0.68}, "structure": {"cell": {"a": 4.03, "c": 14.935}, "sites": [["Tl", "2c", "1/3", "2/3", 0.25], ["Gd", "2a", 0, 0, 0], ["S", "4f", "1/3", "2/3", 0.6009]], "relaxed_in": "r²SCAN+rVV10", "starting_structure": "a calculated one from the Alexandria database"}, "ground_state": {"method": "r²SCAN+rVV10", "program": "dft", "energy_above_hull_meV_per_atom": 0, "magnetic_order": "antiferromagnetic"}, "notes_on_the_results": {"notes": ["The magnetic cell is twice as large as the crystal's primitive cell. That folds the bands, so the next band can be the same one, brought from another wavevector."]}, "run_times": {"this_property": ["r²SCAN+rVV10 single point with band energies, 7 runs (16 atoms, 150 k-points, spin-polarised): from 11 s (bands at 1 k-point) to 2.6 min (bands at 99 k-points) on 16 vCPUs (Intel Xeon), summing to 7.5 min.", "BoltzTraP2, band interpolation and Boltzmann transport (16 atoms, 18 bands, 542 irreducible k-points): 32 s on 4 vCPUs (AMD EPYC).", "Together these used 2.0 vCPU-hours."]}}